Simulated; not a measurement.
{"formula": "AgSc2InTe4", "space_group": "Cmcm", "property": "orbital make-up of the electronic states", "method": {"name": "r²SCAN+rVV10, with Löwdin's projections of the states", "program": "our DFT code", "known_error": "In our tests on 61 crystals, our DFT code and VASP agreed within 0.05 eV on a centre and 1 point on a share nine times in ten, but another choice of orbitals often changes a share by 10 to 60% of itself, and typically moves a centre by 0.1 eV, or by 0.3 for an early metal's d and 0.7 for a metal's p."}, "notes": ["Our DFT code projects the states on free atoms' orbitals, made orthogonal by Löwdin's method, and our own script averages over energy, so counts and shares are approximate.", "A shell's centre is the mean energy of the middle 80% of its filled states, over all its element's atoms, and its marks are the means around their 10% and 90% points. Its count includes its share of the bonds, so a formally empty shell has one too.", "Energies are from the Fermi level, and states are counted down to −12 eV, or −17 for Sc 3d, In 5s, In 5p, Te 5s and Te 5p. A shell may have gaps between its marks, so its centre is a mean and needn't be a level. Weight in a distant band can pull a mark far out, and the centre too.", "Densities of states are of both spins, and are converged to about 5%, except beside narrow peaks and in dips. Those at the Fermi level are averaged over about 0.1 eV, so beside a steep edge they take in its tail.", "The rest of the states lies in shells that aren't named, such as most elements' outer s, or in no orbital, as between the atoms. Most metals' empty p shells aren't projected on, so their neighbours' counts and shares take in part of that weight.", "The d shell of Sc is wide enough to take in part of the neighbours' states, so its weight in the filled states and at the Fermi level can be too high.", "These states are calculated without spin–orbit coupling, which would split In 5p and Te 5p.", "The remaining notes are on the crystal's structure and ground state.", "r²SCAN+rVV10 puts Cu's and Ag's filled d levels too high, so such a compound's gap is typically 0.6 to 1.1 eV too narrow, and can close."], "structure": {"cell": {"a": 4.21, "b": 14.25, "c": 15.12}, "sites": [["Ag", "4c", 0, 0.1597, 0.25], ["Sc", "8f", 0, 0.3729, 0.5724], ["In", "4c", 0, 0.8654, 0.25], ["Te", "4a", 0, 0, 0], ["Te", "4c", 0, 0.538, 0.25], ["Te", "8f", 0, 0.2687, 0.1015]], "relaxed_in": "r²SCAN+rVV10", "starting_structure": "a calculated one from the Alexandria database"}, "values": {"filled_shells": {"Ag 4d": {"electrons_per_atom": 9.8, "centre_eV": -5.44, "lower_mark_eV": -6.1, "upper_mark_eV": -3.5}, "Sc 3d": {"electrons_per_atom": 1.7, "centre_eV": -3.02, "lower_mark_eV": null, "upper_mark_eV": -1.2}, "In 5s": {"electrons_per_atom": 1.8, "centre_eV": -4.0, "lower_mark_eV": -6.7, "upper_mark_eV": -0.9}, "In 5p": {"electrons_per_atom": 1.2, "centre_eV": null, "lower_mark_eV": null, "upper_mark_eV": -1.9}, "Te 5s": {"electrons_per_atom": 1.8, "centre_eV": -11.84, "lower_mark_eV": -12.4, "upper_mark_eV": -9.6}, "Te 5p": {"electrons_per_atom": 4.6, "centre_eV": -3.33, "lower_mark_eV": -5.7, "upper_mark_eV": -1.6}}, "states_at_the_fermi_level_per_eV_per_atom": 0.028, "mean_states_per_eV_per_atom_in_ranges_from_the_fermi_level": {"−1.5 to 0 eV": 0.23, "−0.3 to 0 eV": 0.027, "0 to 0.3 eV": 0.15, "0 to 1.5 eV": 1.03}, "shares_at_the_fermi_level_percent": {"Sc 3d": 68, "Te 5p": 16, "In 5s": 6, "In 5p": 2, "Te 5s": 1, "Ag 4d": 1, "the rest": 6}, "states_at_the_fermi_level_per_eV_per_atom_of_its_element": {"Ag 4d": 0.001, "Sc 3d": 0.075, "In 5s": 0.013, "In 5p": 0.005, "Te 5s": 0.001, "Te 5p": 0.009}}, "ground_state": {"method": "r²SCAN+rVV10", "program": "our DFT code", "energy_above_hull_meV_per_atom": 112, "magnetic_order": "none"}, "notes_on_the_results": {"notes": ["Part of In 5p lies far down, among the s bands, which pull its lower mark down to −12.1 eV, and can pull its centre too, which comes out at −5.19 eV, so neither is given as a value.", "Part of Sc 3d lies far down, among the s bands, which pull its lower mark down to −7.5 eV, so that isn't given as a value.", "Within 1.5 eV of the Fermi level the density of states, per eV and atom and averaged over about 0.1 eV, is highest (1.78) at +0.90 eV. Within 1.5 eV of the Fermi level it is lowest (0.021) at −0.05 eV."]}, "run_times": {"this_property": ["Our DFT code, r²SCAN+rVV10 single point with density of states (16 atoms, 243 k-points, 1,280-point k-mesh for the density of states): 1.8 min on 16 vCPUs (AMD EPYC)."]}}